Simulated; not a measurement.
{"formula": "Ca2Pt3AuSn4", "space_group": "P-4m2", "property": "orbital make-up of the electronic states", "method": {"name": "r²SCAN, with Löwdin's projections of the states", "program": "our DFT code", "known_error": "In our tests on 61 crystals, our DFT code and VASP agreed within 0.05 eV on a centre and 1 point on a share nine times in ten, but another choice of orbitals often changes a share by 10 to 60% of itself, and typically moves a centre by 0.1 eV, or by 0.3 for an early metal's d and 0.7 for a metal's p."}, "notes": ["Our DFT code projects the states on free atoms' orbitals, made orthogonal by Löwdin's method, and our own script averages over energy, so counts and shares are approximate.", "A shell's centre is the mean energy of the middle 80% of its filled states, over all its element's atoms, and its marks are the means around their 10% and 90% points. Its count includes its share of the bonds, so a formally empty shell has one too.", "Energies are from the Fermi level, and states are counted down to −12 eV, or −17 for Sn 5s and Sn 5p. A shell may have gaps between its marks, so its centre is a mean and needn't be a level. Weight in a distant band can pull a mark far out, and the centre too.", "Densities of states are of both spins, and are converged to about 5%, except beside narrow peaks and in dips. Those at the Fermi level are averaged over about 0.1 eV, so beside a steep edge they take in its tail.", "The rest of the states lies in shells that aren't named, such as most elements' outer s, or in no orbital, as between the atoms. Most metals' empty p shells aren't projected on, so their neighbours' counts and shares take in part of that weight.", "The empty d shell of Ca is projected on for the shares, and not for the counts.", "The d shell of Ca is wide enough to take in part of the neighbours' states, so its weight at the Fermi level can be too high.", "These states are calculated without spin–orbit coupling, which would split Au 5d, Pt 5d and Sn 5p."], "structure": {"cell": {"a": 4.603, "c": 10.74}, "sites": [["Ca", "2g", 0, 0.5, 0.243], ["Pt", "1a", 0, 0, 0], ["Pt", "2g", 0, 0.5, 0.6267], ["Au", "1b", 0.5, 0.5, 0], ["Sn", "1c", 0.5, 0.5, 0.5], ["Sn", "1d", 0, 0, 0.5], ["Sn", "2g", 0, 0.5, 0.8686]], "relaxed_in": "r²SCAN", "starting_structure": "a calculated one from the Alexandria database"}, "values": {"filled_shells": {"Pt 5d": {"electrons_per_atom": 9.2, "centre_eV": -3.55, "lower_mark_eV": -5.1, "upper_mark_eV": -1.9}, "Au 5d": {"electrons_per_atom": 9.7, "centre_eV": -5.19, "lower_mark_eV": -6.2, "upper_mark_eV": -3.5}, "Sn 5s": {"electrons_per_atom": 1.5, "centre_eV": -7.87, "lower_mark_eV": -10.1, "upper_mark_eV": -2.1}, "Sn 5p": {"electrons_per_atom": 3.0, "centre_eV": -3.43, "lower_mark_eV": -6.6, "upper_mark_eV": -0.5}}, "states_at_the_fermi_level_per_eV_per_atom": 0.38, "mean_states_per_eV_per_atom_in_ranges_from_the_fermi_level": {"−1.5 to 0 eV": 0.47, "−0.3 to 0 eV": 0.41, "0 to 0.3 eV": 0.4, "0 to 1.5 eV": 0.36}, "shares_at_the_fermi_level_percent": {"Sn 5p": 46, "Pt 5d": 18, "Ca 3d": 18, "Sn 5s": 4, "Au 5d": 3, "the rest": 10}, "states_at_the_fermi_level_per_eV_per_atom_of_its_element": {"Ca 3d": 0.35, "Pt 5d": 0.23, "Au 5d": 0.11, "Sn 5s": 0.039, "Sn 5p": 0.44}}, "ground_state": {"method": "r²SCAN", "program": "our DFT code", "energy_above_hull_meV_per_atom": 60, "magnetic_order": "none"}, "notes_on_the_results": {"notes": ["Within 1.5 eV of the Fermi level the density of states, per eV and atom and averaged over about 0.1 eV, is highest (0.51) at −1.35 eV. Within 1.5 eV of the Fermi level it is lowest (0.28) at +1.45 eV."]}, "run_times": {"this_property": ["Our DFT code, r²SCAN single point with density of states, 2 runs (10 atoms, 256 k-points, 1,176-point k-mesh for the density of states): 34 to 35 s each on 16 vCPUs (AMD EPYC).", "Of these, the runs added for the analysis of the shells (methods run: r²SCAN) used 9.1 vCPU-minutes.", "Of these, the runs added for the analysis of the Fermi level (methods run: r²SCAN) used 9.3 vCPU-minutes.", "A calculation may also rest on runs that weren't added for it."]}}